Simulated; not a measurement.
{"formula": "InGaS3", "space_group": "C2/m", "property": "refractive index and optical absorption", "method": {"name": "r²SCAN+rVV10 by independent particles, moved to HSE06's gap, without excitons, local fields, phonons or spin–orbit coupling", "program": "dft", "known_error": "In our tests on 54 crystals with direct gaps over 1.2 eV, it missed the refractive index measured below the gap by 3% on average, while Abbe numbers were about a quarter too high, and absorption near the edge was often only half the measured."}, "notes": ["Local fields would lower the index and the absorption most for light polarised perpendicular to its layers. In our tests on four layered semiconductors, that index less the one within the layers was 0.2 to 0.6 too high, so a large birefringence may be half the real one, and a small one many times too small or of the wrong sign.", "The onsets share the error of HSE06's gap. In our tests on 150 semiconductors to which it gave 1 to 4 eV, HSE06 missed the measured gap by 0.3 eV on average, and was up to about 1 eV too narrow in ionic ones.", "The remaining notes are on the crystal's structure and ground state.", "The gap in r²SCAN+rVV10 is typically 20 to 30% too narrow, by our tests."], "caution": "The crystal's structure or ground state is in some doubt; see the notes after the results.", "values": {"refractive_index_at_long_wavelengths": 2.49, "electronic_permittivity": 6.2, "refractive_index_at_589_nm": 2.69, "refractive_index_at_589_nm_by_polarisation": {"at 11° from a": 2.55, "along b": 2.71, "at 15° from c": 2.79}, "birefringence_at_long_wavelengths": 0.199, "birefringence_at_589_nm": 0.241, "abbe_number": null, "onset_of_direct_absorption_at_1_per_μm_eV": 2.46, "onset_above_band_gap_eV": 0.2, "onset_of_direct_absorption_at_10_per_μm_eV": 3.05, "direct_absorption_at_589_nm_per_μm": 0, "efficiency_of_an_ideal_solar_cell_0.5_μm_thick_by_direct_absorption_percent": 12.5}, "structure": {"cell": {"a": 12.713, "b": 3.675, "c": 9.932, "beta": 94.11}, "sites": [["In", "4i", 0.1536, 0, 0.3863], ["Ga", "4i", 0.4198, 0, 0.1947], ["S", "4i", 0.1445, 0, 0.906], ["S", "4i", 0.3552, 0, 0.421], ["S", "4i", 0.3988, 0, 0.7758]], "relaxed_in": "r²SCAN+rVV10", "starting_structure": "a calculated one from the Alexandria database"}, "ground_state": {"method": "r²SCAN+rVV10", "program": "dft", "energy_above_hull_meV_per_atom": 97, "magnetic_order": "none"}, "notes_on_the_results": {"notes": ["Every transition is moved up by 0.57 eV, which makes the least direct gap 2.30 eV, as in HSE06. The band gap in HSE06 is 2.26 eV, and without phonons nothing is absorbed between the two.", "The transition across r²SCAN+rVV10's least direct gap, at Γ, is allowed: its Kane energy 2|p|²/m is 1.78 eV, as a mean over polarisations.", "Some polarisation reaches 1 per μm at 2.32 eV, and at 2.80 eV all of them do, a spread of 0.48 eV. The first polarisation lies at 29° from a and the last along b, 90° apart.", "Up to 9 eV, the mean ε₂, smoothed by 0.1 eV, has peaks of 10 at 6.2 eV and 9.4 at 7.1 eV.", "The mean index rises by 0.2076 from 656 to 486 nm, for an Abbe number of 8.1, which doesn't count, since the crystal absorbs at or near those wavelengths.", "Sunlight (AM1.5G) offers 9.6 mA/cm² above the band gap of 2.26 eV, of which a film 500 nm thick on a mirror, with no reflection at its front, absorbs 6.9. With only the radiative loss of a perfect absorber with that gap, a film's efficiency would be 12.5%.", "The remaining notes are on the crystal's structure and ground state.", "The crystal lies 97 meV per atom above another structure of this formula, one from the Materials Project in space group Cmc2_1."]}, "run_times": {"this_property": ["HSE06 single point with band energies (10 atoms, 48 k-points, bands at 2 k-points): 28 s on 16 vCPUs (Intel Xeon).", "r²SCAN+rVV10 single point with independent-particle optics (10 atoms, 80 k-points, 40-point k-mesh for the optics, 88 bands, k·p interpolation between the k-points): 70 s on 4 vCPUs (Intel Xeon).", "r²SCAN+rVV10 single point with independent-particle optics (10 atoms, 80 k-points, 1 k-point for the optics, 18 empty bands): 41 s on 4 vCPUs (Intel Xeon).", "Together these used 15 vCPU-minutes."]}}